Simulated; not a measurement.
{"formula": "SrOsO4", "space_group": "Pbcm", "property": "altermagnetism and spin splitting", "method": {"name": "r²SCAN", "program": "The DFT code and BoltzTraP2 26.3.1", "known_error": "Its classing of a given order agreed with a second analysis for all 137 antiferromagnets in our tests, and r²SCAN overstated the largest splitting by 40% in the one metal that we set against photoemission (Yang et al., arXiv:2405.12575)."}, "notes": ["These values belong to the calculated collinear order, which may well not be the real one, and another order would have others.", "The remaining notes are on the crystal's structure and ground state.", "Without a U, r²SCAN can turn an insulating oxide or halide with moments into a metal.", "The magnetic orders were compared without spin–orbit coupling, which is strong on Os, and can change which is lowest.", "r²SCAN can give a metal moments that are too large, or that the real one lacks, and can choose the wrong order."], "caution": "The crystal's structure or ground state is in some doubt; see the notes after the results.", "values": {"is_altermagnet": true, "largest_spin_moment_within_a_sphere_μB": 0.65, "wave_type": "d", "mean_splitting_in_the_top_1_eV_of_filled_states_eV": 0.018, "mean_splitting_in_the_bottom_1_eV_of_empty_states_eV": 0.009, "largest_splitting_in_those_filled_states_eV": 0.103, "largest_spin_polarisation_of_a_current_percent": 8, "is_clearly_below_other_sorts_of_order": null, "best_other_order_less_best_altermagnet_meV_per_magnetic_atom": 10}, "structure": {"cell": {"a": 5.446, "b": 7.441, "c": 7.393}, "sites": [["Sr", "4d", 0.4734, 0.19, 0.25], ["Os", "4a", 0, 0, 0], ["O", "4c", 0.138, 0.25, 0], ["O", "4d", 0.1093, 0.5224, 0.25], ["O", "8e", 0.3025, 0.5781, 0.5723]], "relaxed_in": "r²SCAN", "starting_structure": "a guess, made by putting other elements into another crystal's structure, and relaxing or resizing it with learned potentials"}, "ground_state": {"method": "r²SCAN", "program": "dft", "energy_above_hull_meV_per_atom": 1, "magnetic_order": "antiferromagnetic"}, "notes_on_the_results": {"notes": ["In the calculated order, spins are opposed in all of the Os–Os pairs at 3.70 Å and in all at 3.72 Å. The real crystal's pattern can be another.", "It is an altermagnet, of d-wave type. No translation or inversion takes one spin's atoms to the other's, but a twofold rotation does. So the two spins' bands are split, with a sign that changes across two surfaces through Γ. Of the orders that were searched, the best that isn't an altermagnet lies 10 meV per Os higher. An order that alternates from cell to cell is no altermagnet. For each of the 7 distinct ways to double the cell, the one that is most like this order was also run, with no atom moved from this order's own relaxed structure. The lowest of those, which alternates across the (100) planes, lies 11 meV per Os higher. The energy that is given for the best other order counts the lowest of the doubled cells too.", "The splittings leave out spin–orbit coupling, and are between each band and the same band of the other spin at its k-point. A mean splitting is over a mesh of 251 k-points that is skewed to keep off the planes where symmetry allows no splitting. The largest splitting found in the top 1 eV of the filled states is 0.10 eV, between −0.38 and −0.28 eV from the Fermi level, at a point near k = (0.35, 0, 0.26). Bands are paired in order of energy, which understates a splitting where they cross. By BoltzTraP2, at 300 K and with one relaxation time for both spins, a current is polarised by up to 8%, one way roughly along [3 0 2] and the other way roughly along [3 0 −2]. Here k is in the reciprocal axes of the conventional cell. Spin–orbit coupling can quench or turn the moments of Os, so the real order is unsure.", "The remaining notes are on the crystal's structure and ground state.", "Learned potentials relaxed some other structures of this formula and put them higher, and DFT didn't calculate them, so one may still be lower."]}, "run_times": {"this_property": ["r²SCAN single point with band energies (24 atoms, 300 k-points, bands at 125 k-points, spin-polarised): 72 s on 16 vCPUs (Intel Xeon).", "BoltzTraP2, band interpolation and Boltzmann transport for one spin (24 atoms, 8 bands, 200 irreducible k-points): 2 s on 16 vCPUs (Intel Xeon).", "r²SCAN single point, 9 runs (spin-polarised): from 26 s (24 atoms, 128 k-points) to 96 s (48 atoms, 4×4×4 k-mesh) on 16 vCPUs (Intel Xeon), summing to 11 min.", "Together these used 3.2 vCPU-hours."]}}